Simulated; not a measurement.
{"film": "Ir", "face": "Ir(211)", "precursor": "Ir(acac)3", "co_reactants": ["O2", "H2"], "abbreviations": {"Hacac": "acetylacetone (enol), C5H8O2", "acac": "acetylacetonate, C5H7O2"}, "about": "A calculated cycle of thermal atomic layer deposition (ALD), in growth on one face of the film itself, so it says nothing of nucleation on another material. Its values are calculated, and use a measurement only where they say so. The precursor and the process may never have been tried, and volatility wasn't calculated. * marks an adsorbed species, (g) a gas and (s) a solid. Formulas show which atoms are joined, and no multiple bonds.", "caveat": "In rev-vdW-DF2's tests of this slab with Cl, CO and an adatom, a finer k-mesh than the energies' moved an energy of adsorption by up to 0.008 eV (0.4%), a wider cell (where the site was the same) by 0.009 eV (0.5%), and more held layers by 0.02 eV (1.2%), where the percentages are of those energies' mean size.", "series": ["Thermal ALD on Ir(211) with O2 and then H2, in which the metal's precursor changes", "Thermal ALD on Ir(211) from Ir(acac)3, in which the co-reactant changes", "Thermal ALD from Ir(acac)3 and O2 and then H2, in which the film or its face changes"], "conditions": "Ir(acac)3 at 10 Pa for 2 s, then O2 at 100 Pa for 10 s, then H2 at 100 Pa for 10 s, each followed by 5 s in vacuum.", "method": {"slab": "The slab was cut from the crystal at rev-vdW-DF2's lattice (a = 3.859 Å), and is 8.5 Å thick, with its lowest 50% of atoms held. It has (111) terraces three atoms wide, between (100) steps.", "dft": "Plane-wave PAW DFT in our DFT code. Each adsorbed fragment and each step was calculated alone on a slab about 11 to 14 Å wide. Learned potentials proposed poses and paths, and rev-vdW-DF2 gave the structures and the adsorbates' harmonic vibrations. r²SCAN+rVV10, optB88-vdW and RPBE are single points on those. optB88-vdW is close kin to rev-vdW-DF2, so their agreement shows little. RPBE has no dispersion, and can leave a molecule unbound on those structures, which acts as a false barrier to its landing, so its kinetics means little for bulky precursors.", "network": "The steps were listed by rule: the loss of each ligand, the scissions of small fragments, chosen transfers of H and of ligands, and the ways to volatile products. A step outside that list may be faster. A metal complex or silane that any of our cycles doses is taken only in the pose in which it lands, even where a step makes it on the face. Some have a form that is lower by 0.2 to about 2 eV, so such a step can be far too slow. A larger ligand breaks down only by the one or two routes that a rough search with the learned potential PET-MAD found easiest, and takes H in one order. That choice matters: for one Ru precursor, adding other cycles' carbon fragments cut the growth 7 to 600 times, and the precursor's own deposition thousands of times.", "rates": "Harmonic transition-state theory, on the adsorbates' own modes less a saddle's lowest, with those under 50 cm⁻¹ raised to that, and ideal gases with their full entropy. There's no tunnelling, and equivalent paths count once. Diffusion and a molecule's landing in its adsorbed state are assumed to have no barrier. An atom joins or leaves a solid, with no barrier, as a bare adatom. On a flat face a lone one usually lies well above the solid, so the last ligand may leave more easily at a real step or island. A metal atom can also do so with one of the face's O, as at a kink, and in a further run with one halogen. Either can give etching, which may or may not be real. Where DFT's layers of a compound film's own elements, or of Al or Zn, gather into islands, atoms also pass straight between those and the solids, which can speed etching as well as growth, though a step's values are a lone adatom's. Other atoms first have to leave theirs.", "simulation": "Our own mean-field rate equations, with 15 sites a nm² and nothing fitted to measurements, ran from the clean face for up to 100 cycles. Residues can go on building up for thousands, so even a growth that isn't marked as still changing may later fall, or stop. By-products never return, one with a metal, Si or B but no C or H leaves no faster than its vapour pressure in that functional allows (where it isn't also a reactant, and the calculated solids and 100 Pa of O2 can make it up; RPBE's is often many powers of ten above the others', and can give false etching), and the face keeps its structure. In a cycle, residues stay on top and block the face, and a solid that their chemical potentials favour is only noted. The precursor was also run by itself, on the steps that all its cycles on this face share, and once more with its metal's carbides, nitrides, oxides and phosphides free to grow and one atomic layer of the film within reach. Any carbon of its own can also become graphite, with no barrier, in a third such run, and in no other. In those three its own O, and its N except on a nitride, are crowded as its other fragments are. No other solid has a surface of its own, so the model can miss the growth of an oxide that ends a real window. The cycles ended sooner only where they repeated exactly, or were very slow to integrate. Any others are marked as still changing if their deposit varied by over 5% plus 0.005 atoms a nm² in the last 30, unless they swing. A swing's mean can depend on the time steps. Bare foreign adatoms that are under 1e-20 a site name no solid, unless the face also holds islands of them, or bare carbon chains.", "crowding": "A fragment's binding weakens as in DFT's layers of it, or of one with the same two or more atoms other than H, and steeply beyond the densest, which a small cell can make too sharp for a large ligand. Any other, and NH3, is raised by the layer's spreading pressure times its van der Waals footprint, and if it's volatile by at most its binding. Any attraction in DFT's layers is left out, unless single atoms gather into islands. A gas with a calculated vapour pressure counts as volatile above 1e-4 Pa, a sharp switch that can itself start or stop the growth. Only this cycle's own layers lend their curves, so another cycle on this face may crowd the same fragment differently. A molecule that may lie on top of the layer takes almost no room, so one that evaporates slowly can pile up past a layer. A metal complex's saddle is raised as its reactants are, and any other by the mean of its two sides. There are no hydrogen bonds between unlike species, so NH3 and H2O are hindered too much. In 5678 of our rev-vdW-DF2 calculations of a fragment or a saddle in a layer of another, made after this rule was chosen, the mean rise was 0.52 eV, and 0.80 eV by this rule, whose mean error was 0.50 eV (77% of the rises' mean size). 40% of those layers were of O, CO, Cl or F, and 75% on pure metals. A full layer can jam, since a step's products need their whole size in it, which can give a false lack of growth. Growth can be very sensitive to those sizes: making one residue 7% smaller cut one cycle's a hundredfold, and giving fragments that differ only in H their own sizes, in place of one, moved some onsets by over 200 K, in several functionals alike. The model also assumes that H crowds only H, that bare metal atoms crowd only each other, that a co-reactant's own O, N, halogen, Si, B, Al or Zn species crowd only each other (but for O beside a halide or oxide precursor), and that all the rest crowd each other. In DFT's layers those groups do crowd each other. The assumption stands in for a real layer's defects and for reactions on top of it, so the groups' amounts can add up to more than a real face holds. One further run has a single group. Where a layer was calculated in two cells, and its lone fragment binds more strongly in the wider one than in the narrower, that gain is left out, as is any smaller repulsion."}, "checks_against_measurements": ["This model missed our pass mark against published processes (70% of each outcome right, and temperatures within 50 K, better than guessing their median and 75% in order). So did an earlier version, whose cases guided its changes. It ran at its own doses, on flat faces, and is fitted to no case, but wasn't built blind to any. Growth counted, self-limited or not, at any temperature that the paper tried, unless one foreign solid stayed favoured. The figures are rev-vdW-DF2's. Its new cases are too few for a pass. Of 6 processes that grew the metal, it grew it in 3, but all of those are just old cases with one more dose. In 6 that grew an oxide or a nitride, it grew no metal, but nothing else either. For 7 precursors, its temperatures of decomposition were a mean 219 K from the published ones (42% of the absolute temperature; +162 K with its sign), or 120 K (23%; +40 K) if their carbon can become graphite, against 85 K for guessing their median. Many of the published ones are only upper bounds, and one is disputed. On the old cases, which are no test of the changes, it grew the metal in 19 of the 24 that did (RPBE in 4, and rev-vdW-DF2 in 2 if every adsorbate crowds every other), and wrongly in 3 of the 11 that didn't. It was off by 78 K (16%; +58 K) in 18 lowest reported temperatures of growth, against 47 K for guessing, and by 267 K (50%; +255 K) in 8 of decomposition, or 126 K (24%; +37 K) with graphite, against 86 K. Temperatures outside 50 to 650 °C count as those ends, and without graphite 9 of the 15 precursors didn't decompose below 650 °C. Most of the processes that grew the metal burn the ligands of Ru, Rh or Ir, and none confirms the model's growth from a chloride, or of a silicide or an aluminide.", "Against the tabulated enthalpies of 26 whole reactions of 12 precursors (halides, carbonyls and RuO₄), for each molecule of precursor, the mean absolute error was 1.57 eV (47% of the mean size) in rev-vdW-DF2, 1.59 (47%) in r²SCAN+rVV10, 1.94 (57%) in optB88-vdW and 1.76 (52%) in RPBE. Every one was too far uphill in every method, so the methods' spread doesn't show this error. VASP repeated three of them in all but RPBE, and was a further 0.05 to 0.36 eV uphill (2% to 13% of the error). In rev-vdW-DF2, 93 differences between them of over 0.3 eV (5.1 on average) were 15% off, and 95% had the right sign. So rev-vdW-DF2 missed our pass mark (0.5 eV and 15%). For 3 that burn two precursors' ligands, the mean absolute error was 5.53 eV (8.9% of the mean size) in rev-vdW-DF2, 4.46 (7.1%) in r²SCAN+rVV10, 5.67 (9.1%) in optB88-vdW and 4.88 (7.8%) in RPBE. So rev-vdW-DF2 missed our pass mark (the same).", "Against 15 barriers of small molecules on Ru, Rh, Ir and NiAl, derived from measurements (three are those of functionals that match molecular beams, one of them RPBE), the mean absolute error was 0.41 eV (46% of the mean size) in rev-vdW-DF2, 0.50 (55%) in r²SCAN+rVV10, 0.35 (39%) in optB88-vdW and 0.16 (18%) in RPBE. On average rev-vdW-DF2 put the 7 from the gas 0.56 eV (77%) too low, the 5 splittings on the surface 0.29 eV (31%) too low and the 3 recombinations 0.28 eV (22%) too high. In rev-vdW-DF2, 29 differences between them of over 0.2 eV (0.87 on average) were 58% off, and 86% had the right sign. So rev-vdW-DF2 missed our pass mark (0.2 eV and 25%, with differences under 50% off and 85% right in sign). RPBE met it. Trends between faces are barely tested. No measured case had a halogen, a precursor or a large ligand, or was on Mo or a silicide.", "Against 9 binding energies of H, O and small molecules on Ru, Rh and Ir, derived from measurements, the mean absolute error was 0.33 eV (29% of the mean size) in rev-vdW-DF2, 0.49 (43%) in r²SCAN+rVV10, 0.33 (29%) in optB88-vdW and 0.29 (25%) in RPBE. In rev-vdW-DF2, all of them were too strong. RPBE's error is mostly that of NH₃ and two alkanes, which it binds too weakly or not at all. In rev-vdW-DF2, 7 differences between them of over 0.2 eV (0.61 on average) were 25% off, and 100% had the right sign. So rev-vdW-DF2 missed our pass mark (0.2 eV and 25%, with differences under 50% off and 85% right in sign). Trends between faces are barely tested. No measured case had a halogen, a precursor or a large ligand, or was on Mo or a compound."], "this_network": {"fragments": 70, "steps": {"with a saddle": 131, "with no saddle on their lowest proposed path": 2, "with an estimated top": 3}, "layers": 11}, "how_steps_are_given": "Each functional's list is the reaction energy and the barrier (electronic, in eV), and log10 of the rate constant per second at 200, 300 and 400 °C. All are for the bare face, and count from reactants that lie apart, so crowding changes them. A rate is the constant times each reactant's coverage, and a landing's is for one site at its dose's pressure. The bonds and the prefactor are rev-vdW-DF2's, and the prefactor goes with the electronic barrier at 300 °C. The lists of fastest steps rank only scissions, chosen transfers and desorption, and not additions or most other reverse steps, which may be faster.", "cycle": {"simulation": "rev-vdW-DF2's at 250 °C", "outcome": "self-limited growth", "its last cycle's balance for each Ir atom, to two figures, without traces but with side reactions, which an endless supply of gas can make huge": "Ir(acac)3(g) + 5.1 H2(g) + 17 O2(g) → Ir(s) + 9.7 CO2(g) + 5.3 CO(g) + 16 H2O(g)", "route": "One closed route along that cycle's net flows, for one unit of Ir. Others run beside it, so its net reaction needn't be the balance. On balance this route takes up no H2.", "net": {"reaction": "Ir(acac)3(g) + 57/4 O2(g) → Ir(s) + 9 CO2(g) + 6 CO(g) + 21/2 H2O(g)", "electronic energy, and free energy at 200, 300 and 400 °C with each gas at 1 bar, in eV": {"rev-vdW-DF2": [-52.04, -59.6, -61.12, -62.63], "r²SCAN+rVV10": [-50.77, -58.33, -59.85, -61.36], "optB88-vdW": [-52.01, -59.57, -61.09, -62.6], "RPBE": [-53.02, -60.58, -62.09, -63.61]}, "agreement": "The functionals agree on the sign at 300 °C, where they differ by up to 2.24 eV, or 4% of its mean size.", "by_other_methods": {"about": "Enthalpy at 298 K, partly from measurement. The gases and the solid's free atoms are in each method, in Gaussians, with rev-vdW-DF2's vibrations. The atoms condense by their elements' measured enthalpies of sublimation (CRC Handbook, 2000), and a compound forms from its elements in rev-vdW-DF2. It has no spin–orbit coupling, whose lowering of a heavy atom would put deposition further downhill. No rate or simulation uses it. Against the tabulated enthalpies of 12 reductions of gaseous halides and oxides by H₂, the mean absolute error was 0.46 eV (20% of the mean size) in ωB97M-V, 0.55 (23%) in ωB97M(2) and 0.35 (15%) in CCSD(T). So ωB97M-V missed our pass mark (0.5 eV and 15%). On the 26 reactions by which the slabs' methods were checked, the mean absolute error was 0.72 eV (21% of the mean size) in ωB97M-V, 0.85 (25%) in ωB97M(2) and 0.32 (9.4%) in CCSD(T). On the 3 that burn ligands, the mean absolute error was 1.68 eV (2.7% of the mean size) in ωB97M-V, 1.68 (2.7%) in ωB97M(2) and 0.32 (2.1%) in CCSD(T) (on the 1 that gave a value). No scored case had Rh or Ir.", "enthalpy_at_25_°C_eV": {"ωB97M-V": -57.14, "ωB97M(2)": -56.98}}}, "doses": [{"dose": "Ir(acac)3", "sum": "Ir(acac)3(g) → Ir(s) + 6 CO(g) + 21/2 H2(g) + 9/2 C2*", "steps": [{"step": "Ir(acac)3(g) → Ir(acac)3*", "rev-vdW-DF2": [-3.22, 0.0, 3.6, 3.5, 3.5], "r²SCAN+rVV10": [-3.99, 0.0, 3.6, 3.5, 3.5], "optB88-vdW": [-3.32, 0.0, 3.6, 3.5, 3.5], "RPBE": [-0.34, 0.0, -1.5, -2.0, -2.4]}, {"step": "Ir(acac)3* → Ir(CH3C(O)CC(CH3)O)(acac)2* + H*", "rev-vdW-DF2": [-1.62, 0.65, 6.8, 7.7, 8.3], "r²SCAN+rVV10": [-1.89, 0.43, 9.2, 9.6, 10.0], "optB88-vdW": [-1.47, 0.77, 5.5, 6.7, 7.4], "RPBE": [-0.4, 1.73, -4.7, -1.8, 0.3], "bonds_at_the_saddle": "C–H 1.43 Å", "log10_prefactor": 13.4}, {"step": "Ir(CH3C(O)CC(CH3)O)(acac)2* → Ir(acac)2* + CH3C(O)CC(CH3)O*", "rev-vdW-DF2": [-2.15, 0.33, 10.1, 10.6, 10.9], "r²SCAN+rVV10": [-2.28, 0.32, 10.2, 10.7, 11.0], "optB88-vdW": [-1.93, 0.43, 9.0, 9.7, 10.2], "RPBE": [-2.61, 0.32, 10.1, 10.6, 11.0], "bonds_at_the_saddle": "Ir–O 3.10 Å", "log10_prefactor": 13.5}, {"step": "Ir(acac)2* → Ir(acac)* + acac*", "rev-vdW-DF2": [-0.45, 0.56, 7.2, 8.2, 9.0], "r²SCAN+rVV10": [-0.45, 0.6, 6.7, 7.8, 8.6], "optB88-vdW": [-0.4, 0.45, 8.3, 9.2, 9.8], "RPBE": [-0.79, 0.57, 7.0, 8.1, 8.8], "bonds_at_the_saddle": "Ir–O 3.47 Å", "log10_prefactor": 13.1}, {"step": "Ir(acac)* → Ir* + acac*", "rev-vdW-DF2": [-0.15, 0.61, 6.4, 7.6, 8.4], "r²SCAN+rVV10": [-0.11, 0.69, 5.6, 6.9, 7.8], "optB88-vdW": [-0.15, 0.56, 7.0, 8.0, 8.8], "RPBE": [-0.21, 0.55, 7.0, 8.1, 8.8], "bonds_at_the_saddle": "Ir–O 4.06 Å", "log10_prefactor": 12.9}, {"step": "acac* → CH3C(CH)O* + CH3CO*", "times": "2", "rev-vdW-DF2": [-0.55, 0.65, 6.5, 7.7, 8.5], "r²SCAN+rVV10": [-0.6, 0.68, 6.2, 7.4, 8.3], "optB88-vdW": [-0.56, 0.64, 6.7, 7.8, 8.6], "RPBE": [-0.72, 0.66, 6.5, 7.6, 8.5], "bonds_at_the_saddle": "C–C 2.10 Å", "log10_prefactor": 13.4}, {"step": "CH3C(O)CC(CH3)O* → CH3C(O)CC(CH2)O* + H*", "rev-vdW-DF2": [-0.12, 0.86, 4.5, 5.8, 6.7], "r²SCAN+rVV10": [-0.32, 0.89, 4.1, 5.5, 6.5], "optB88-vdW": [0.01, 0.89, 4.2, 5.6, 6.6], "RPBE": [0.61, 1.15, 1.4, 3.2, 4.6], "bonds_at_the_saddle": "C–H 1.93 Å", "log10_prefactor": 13.4}, {"step": "CH3C(O)CC(CH2)O* → CH3C(O)CC(CH)O* + H*", "rev-vdW-DF2": [-0.3, 0.63, 7.4, 8.3, 9.0], "r²SCAN+rVV10": [-0.48, 0.54, 8.4, 9.1, 9.7], "optB88-vdW": [-0.16, 0.77, 5.9, 7.1, 8.0], "RPBE": [-0.13, 0.81, 5.5, 6.8, 7.7], "bonds_at_the_saddle": "C–H 1.43 Å", "log10_prefactor": 13.9}, {"step": "CH3C(O)CC(CH)O* → CH2C(O)CC(CH)O* + H*", "rev-vdW-DF2": [-0.44, 0.71, 6.0, 7.1, 7.9], "r²SCAN+rVV10": [-0.49, 0.65, 6.6, 7.6, 8.3], "optB88-vdW": [-0.41, 0.79, 5.1, 6.3, 7.2], "RPBE": [-0.4, 0.91, 3.8, 5.3, 6.3], "bonds_at_the_saddle": "C–H 1.37 Å", "log10_prefactor": 13.3}, {"step": "CH2C(O)CC(CH)O* → CH2C(O)CCO* + CH*", "rev-vdW-DF2": [-0.09, 1.33, 0.4, 2.8, 4.5], "r²SCAN+rVV10": [-0.07, 1.38, -0.2, 2.3, 4.1], "optB88-vdW": [-0.05, 1.35, 0.2, 2.6, 4.3], "RPBE": [-0.26, 1.31, 0.6, 3.0, 4.6], "bonds_at_the_saddle": "C–C 2.25 Å", "log10_prefactor": 14.5}, {"step": "CH2C(O)CCO* → CHC(O)CCO* + H*", "rev-vdW-DF2": [-0.11, 0.64, 8.2, 9.2, 9.9], "r²SCAN+rVV10": [-0.22, 0.67, 7.8, 8.9, 9.6], "optB88-vdW": [-0.02, 0.67, 7.8, 8.9, 9.6], "RPBE": [-0.21, 0.47, 10.0, 10.7, 11.2], "bonds_at_the_saddle": "C–H 1.48 Å", "log10_prefactor": 14.8}, {"step": "CHC(O)CCO* → CHC(C)O* + CO*", "rev-vdW-DF2": [-1.73, 0.51, 8.3, 9.2, 9.9], "r²SCAN+rVV10": [-1.87, 0.59, 7.5, 8.5, 9.3], "optB88-vdW": [-1.75, 0.46, 8.8, 9.6, 10.2], "RPBE": [-2.02, 0.45, 9.0, 9.8, 10.3], "bonds_at_the_saddle": "C–C 1.93 Å", "log10_prefactor": 13.7}, {"step": "CH3C(CH)O* → CH3CO* + CH*", "times": "2", "rev-vdW-DF2": [-0.5, 1.0, 2.5, 4.3, 5.5], "r²SCAN+rVV10": [-0.59, 1.05, 2.0, 3.9, 5.2], "optB88-vdW": [-0.44, 1.09, 1.6, 3.5, 4.9], "RPBE": [-0.51, 1.11, 1.4, 3.4, 4.7], "bonds_at_the_saddle": "C–C 1.78 Å", "log10_prefactor": 13.1}, {"step": "CHC(C)O* → CCO* + CH*", "rev-vdW-DF2": [-0.02, 0.92, 4.3, 5.9, 7.1], "r²SCAN+rVV10": [-0.06, 0.97, 3.8, 5.5, 6.7], "optB88-vdW": [0.04, 0.9, 4.4, 6.1, 7.2], "RPBE": [0.0, 0.91, 4.3, 5.9, 7.1], "bonds_at_the_saddle": "C–C 2.20 Å", "log10_prefactor": 14.0}, {"step": "CH3CO* → CH2CO* + H*", "times": "4", "rev-vdW-DF2": [0.04, 1.0, 3.5, 5.1, 6.2], "r²SCAN+rVV10": [0.0, 0.93, 4.3, 5.7, 6.8], "optB88-vdW": [0.1, 1.11, 2.3, 4.1, 5.4], "RPBE": [0.13, 1.13, 2.2, 4.0, 5.3], "bonds_at_the_saddle": "C–H 1.49 Å", "log10_prefactor": 13.9}, {"step": "CH2CO* → CO* + CH2*", "times": "4", "rev-vdW-DF2": [-1.27, 0.03, 12.3, 12.3, 12.3], "r²SCAN+rVV10": [-1.44, 0.0, 12.6, 12.6, 12.6], "optB88-vdW": [-1.28, 0.05, 12.1, 12.2, 12.2], "RPBE": [-1.38, 0.02, 12.4, 12.4, 12.4], "bonds_at_the_saddle": "C–C 1.54 Å", "log10_prefactor": 12.6}, {"step": "CCO* → CO* + C*", "rev-vdW-DF2": [-1.06, 0.35, 9.6, 10.2, 10.7], "r²SCAN+rVV10": [-1.23, 0.32, 9.9, 10.5, 10.9], "optB88-vdW": [-1.14, 0.31, 10.0, 10.6, 11.0], "RPBE": [-1.28, 0.14, 11.8, 12.0, 12.2], "bonds_at_the_saddle": "C–C 1.76 Å", "log10_prefactor": 13.3}, {"step": "CO* → CO(g)", "times": "6", "rev-vdW-DF2": [2.45, 2.45, -9.7, -5.3, -2.3], "r²SCAN+rVV10": [2.71, 2.71, -12.5, -7.6, -4.2], "optB88-vdW": [2.4, 2.4, -9.1, -4.8, -1.9], "RPBE": [2.14, 2.14, -6.4, -2.6, 0.1], "log10_prefactor": 16.2}, {"step": "CH2* → CH* + H*", "times": "4", "rev-vdW-DF2": [-0.4, 0.49, 8.3, 9.0, 9.6], "r²SCAN+rVV10": [-0.51, 0.47, 8.5, 9.3, 9.8], "optB88-vdW": [-0.3, 0.57, 7.5, 8.4, 9.0], "RPBE": [-0.27, 0.56, 7.5, 8.4, 9.1], "bonds_at_the_saddle": "C–H 1.22 Å", "log10_prefactor": 13.4}, {"step": "CH* → C* + H*", "times": "7/2", "rev-vdW-DF2": [0.05, 0.94, 4.4, 6.0, 7.1], "r²SCAN+rVV10": [-0.08, 0.89, 4.9, 6.4, 7.4], "optB88-vdW": [0.09, 0.99, 3.9, 5.5, 6.7], "RPBE": [0.12, 0.99, 3.9, 5.5, 6.7], "bonds_at_the_saddle": "C–H 1.51 Å", "log10_prefactor": 14.2}, {"step": "CH* + C* → CHC*", "times": "9/2", "rev-vdW-DF2": [-0.23, 1.12, 1.4, 3.5, 4.9], "r²SCAN+rVV10": [-0.16, 1.18, 0.8, 3.0, 4.5], "optB88-vdW": [-0.19, 1.12, 1.4, 3.4, 4.9], "RPBE": [-0.15, 1.17, 0.9, 3.0, 4.5], "bonds_at_the_saddle": "C–C 2.28 Å", "log10_prefactor": 13.3}, {"step": "CHC* → C2* + H*", "times": "9/2", "rev-vdW-DF2": [0.2, 1.07, 3.0, 4.9, 6.1], "r²SCAN+rVV10": [0.09, 1.04, 3.3, 5.1, 6.3], "optB88-vdW": [0.26, 1.13, 2.4, 4.3, 5.7], "RPBE": [0.26, 1.14, 2.4, 4.3, 5.6], "bonds_at_the_saddle": "C–H 1.53 Å", "log10_prefactor": 14.3}, {"step": "2 H* → H2*, with no saddle by assumption", "times": "21/2", "note": "Many starts of H2* fell apart as they relaxed on the learned potential PET-MAD, so the simulation lets it split and rejoin with no saddle, beside any path that has one. DFT didn't test that.", "reaction_energy_eV": {"rev-vdW-DF2": 1.48, "r²SCAN+rVV10": 1.76, "optB88-vdW": 1.35, "RPBE": 1.31}}, {"step": "H2* → H2(g)", "times": "21/2", "rev-vdW-DF2": [0.06, 0.06, 11.6, 11.6, 11.5], "r²SCAN+rVV10": [0.07, 0.07, 11.5, 11.5, 11.4], "optB88-vdW": [0.07, 0.07, 11.4, 11.4, 11.4], "RPBE": [-0.02, 0.0, 12.4, 12.2, 12.1], "log10_prefactor": 12.1}, {"step": "Ir* → Ir(s)", "reaction_energy_eV": {"rev-vdW-DF2": -0.52, "r²SCAN+rVV10": -0.51, "optB88-vdW": -0.49, "RPBE": -0.47}}]}, {"dose": "O2", "sum": "7/2 Ir(s) + 57/4 O2(g) + 9/2 C2* → 7/2 IrO3* + 9 CO2(g)", "steps": [{"step": "O2(g) → O2*", "times": "57/4", "rev-vdW-DF2": [-2.56, 0.0, 5.2, 5.1, 5.1], "r²SCAN+rVV10": [-2.52, 0.0, 5.2, 5.1, 5.1], "optB88-vdW": [-2.58, 0.0, 5.2, 5.1, 5.1], "RPBE": [-1.97, 0.0, 5.2, 5.1, 5.1]}, {"step": "O2* → 2 O*", "times": "57/4", "rev-vdW-DF2": [-2.69, 0.01, 13.0, 13.0, 13.0], "r²SCAN+rVV10": [-2.9, 0.04, 12.7, 12.8, 12.8], "optB88-vdW": [-2.71, 0.0, 13.0, 13.1, 13.1], "RPBE": [-2.59, 0.0, 13.0, 13.1, 13.1], "bonds_at_the_saddle": "O–O 1.54 Å", "log10_prefactor": 13.1}, {"step": "C2* + O* → CCO*", "times": "9/2", "rev-vdW-DF2": [0.37, 2.06, -8.7, -4.8, -2.2], "r²SCAN+rVV10": [0.51, 2.23, -10.6, -6.4, -3.5], "optB88-vdW": [0.33, 2.04, -8.5, -4.7, -2.0], "RPBE": [0.2, 2.02, -8.3, -4.5, -1.9], "bonds_at_the_saddle": "C–O 2.04 Å", "log10_prefactor": 13.2}, {"step": "CCO* → CO* + C*", "times": "9/2", "values": "as above"}, {"step": "C* + O* → CO*", "times": "9/2", "rev-vdW-DF2": [-0.77, 1.3, -0.9, 1.5, 3.2], "r²SCAN+rVV10": [-0.7, 1.4, -1.9, 0.7, 2.5], "optB88-vdW": [-0.83, 1.34, -1.3, 1.1, 2.9], "RPBE": [-1.08, 1.45, -2.5, 0.2, 2.1], "bonds_at_the_saddle": "C–O 1.97 Å", "log10_prefactor": 13.0}, {"step": "CO* + O* → CO2*", "times": "9", "rev-vdW-DF2": [1.27, 1.66, -5.4, -2.3, -0.1], "r²SCAN+rVV10": [1.4, 1.81, -7.0, -3.6, -1.3], "optB88-vdW": [1.28, 1.67, -5.5, -2.4, -0.2], "RPBE": [1.3, 1.84, -7.3, -3.9, -1.5], "bonds_at_the_saddle": "C–O 1.68 Å", "log10_prefactor": 12.3}, {"step": "CO2* → CO2(g)", "times": "9", "rev-vdW-DF2": [0.62, 0.62, 9.2, 10.3, 11.0], "r²SCAN+rVV10": [0.79, 0.79, 7.4, 8.8, 9.7], "optB88-vdW": [0.61, 0.61, 9.3, 10.3, 11.1], "RPBE": [0.07, 0.07, 13.0, 13.1, 13.1], "log10_prefactor": 15.7}, {"step": "Ir(s) + O* → IrO*, as at a kink, with no saddle by assumption", "times": "7/2", "reaction_energy_eV": {"rev-vdW-DF2": 0.42, "r²SCAN+rVV10": 0.43, "optB88-vdW": 0.41, "RPBE": 0.21}}, {"step": "IrO* + O* → IrO2*", "times": "7/2", "rev-vdW-DF2": [0.89, 1.26, -0.7, 1.7, 3.3], "r²SCAN+rVV10": [0.86, 1.35, -1.7, 0.8, 2.6], "optB88-vdW": [0.9, 1.25, -0.6, 1.7, 3.3], "RPBE": [1.19, 1.31, -1.2, 1.2, 2.9], "bonds_at_the_saddle": "Ir–O 2.44 Å", "log10_prefactor": 12.7}, {"step": "IrO2* + O* → IrO3*", "times": "7/2", "rev-vdW-DF2": [1.4, 1.76, -5.0, -1.8, 0.5], "r²SCAN+rVV10": [1.52, 1.95, -7.1, -3.5, -0.9], "optB88-vdW": [1.39, 1.74, -4.8, -1.6, 0.7], "RPBE": [1.37, 1.66, -4.0, -0.9, 1.2], "bonds_at_the_saddle": "Ir–O 2.78 Å", "log10_prefactor": 13.7}]}, {"dose": "H2", "sum": "7/2 IrO3* + 21/2 H2(g) → 7/2 Ir(s) + 21/2 H2O(g)", "steps": [{"step": "IrO3* → IrO2* + O*", "times": "7/2", "rev-vdW-DF2": [-1.4, 0.36, 9.1, 9.7, 10.2], "r²SCAN+rVV10": [-1.52, 0.43, 8.3, 9.1, 9.7], "optB88-vdW": [-1.39, 0.35, 9.1, 9.8, 10.3], "RPBE": [-1.37, 0.29, 9.8, 10.3, 10.7], "bonds_at_the_saddle": "Ir–O 2.78 Å", "log10_prefactor": 12.9}, {"step": "IrO2* → IrO* + O*", "times": "7/2", "rev-vdW-DF2": [-0.89, 0.36, 9.4, 10.1, 10.6], "r²SCAN+rVV10": [-0.86, 0.49, 8.0, 9.0, 9.6], "optB88-vdW": [-0.9, 0.35, 9.5, 10.2, 10.6], "RPBE": [-1.19, 0.12, 12.0, 12.2, 12.4], "bonds_at_the_saddle": "Ir–O 2.44 Å", "log10_prefactor": 13.3}, {"step": "H2(g) → H2*", "times": "21/2", "rev-vdW-DF2": [-0.06, 0.0, 5.8, 5.7, 5.7], "r²SCAN+rVV10": [-0.07, 0.0, 5.8, 5.7, 5.7], "optB88-vdW": [-0.07, 0.0, 5.8, 5.7, 5.7], "RPBE": [0.02, 0.02, 5.8, 5.7, 5.7]}, {"step": "H2* → 2 H*, with no saddle by assumption", "times": "21/2", "note": "Many starts of H2* fell apart as they relaxed on the learned potential PET-MAD, so the simulation lets it split and rejoin with no saddle, beside any path that has one. DFT didn't test that.", "reaction_energy_eV": {"rev-vdW-DF2": -1.48, "r²SCAN+rVV10": -1.76, "optB88-vdW": -1.35, "RPBE": -1.31}}, {"step": "IrO* → Ir(s) + O*, as at a kink, with no saddle by assumption", "times": "7/2", "reaction_energy_eV": {"rev-vdW-DF2": -0.42, "r²SCAN+rVV10": -0.43, "optB88-vdW": -0.41, "RPBE": -0.21}}, {"step": "H* + O* → OH*", "times": "21", "rev-vdW-DF2": [0.29, 1.23, 0.3, 2.6, 4.1], "r²SCAN+rVV10": [0.32, 1.3, -0.4, 2.0, 3.6], "optB88-vdW": [0.26, 1.27, 0.0, 2.3, 3.9], "RPBE": [0.27, 1.34, -0.8, 1.7, 3.4], "bonds_at_the_saddle": "O–H 1.39 Å", "log10_prefactor": 13.4}, {"step": "2 OH* → H2O* + O*", "times": "21/2", "rev-vdW-DF2": [0.44, 0.77, 5.8, 7.1, 7.9], "r²SCAN+rVV10": [0.52, 0.92, 4.2, 5.7, 6.8], "optB88-vdW": [0.45, 0.79, 5.6, 6.9, 7.8], "RPBE": [0.38, 0.66, 7.0, 8.0, 8.7], "bonds_at_the_saddle": "O–H 1.16 Å, H–O 1.27 Å", "log10_prefactor": 13.8}, {"step": "H2O* → H2O(g)", "times": "21/2", "rev-vdW-DF2": [0.72, 0.72, 7.8, 9.0, 9.7], "r²SCAN+rVV10": [0.9, 0.9, 5.9, 7.4, 8.4], "optB88-vdW": [0.71, 0.71, 8.0, 9.1, 9.8], "RPBE": [0.29, 0.29, 12.4, 12.8, 13.0], "log10_prefactor": 15.3}]}]}, "competing_reactions": {"fastest_steps_of_each_reactant_and_ligand": {"Ir(acac)3*": [{"step": "Ir(acac)3* → Ir(CH3C(O)CC(CH3)O)(acac)2* + H*", "values": "as above"}, {"step": "Ir(acac)3* + O* → Ir(CH3C(O)CC(CH3)O)(acac)2* + OH*", "rev-vdW-DF2": [-1.33, 1.22, 1.6, 3.6, 5.0], "r²SCAN+rVV10": [-1.57, 1.34, 0.3, 2.5, 4.1], "optB88-vdW": [-1.21, 1.24, 1.3, 3.4, 4.9], "RPBE": [-0.13, 1.21, 1.7, 3.7, 5.1], "bonds_at_the_saddle": "C–H 1.44 Å, H–O 1.17 Å", "log10_prefactor": 14.3}, {"step": "Ir(acac)3* → Ir(acac)2* + acac*", "note": "Its top is the highest of several saddles.", "rev-vdW-DF2": [-3.38, 1.22, 1.1, 3.3, 4.9], "r²SCAN+rVV10": [-3.73, 1.22, 1.1, 3.3, 4.9], "optB88-vdW": [-3.03, 1.21, 1.3, 3.4, 4.9], "RPBE": [-2.54, 1.51, -2.0, 0.7, 2.7], "bonds_at_the_saddle": "Ir–O 2.03 Å", "log10_prefactor": 14.0}, {"step": "Ir(acac)3* → Ir(acac)3(g)", "rev-vdW-DF2": [3.22, 3.22, -12.7, -6.7, -2.6], "r²SCAN+rVV10": [3.99, 3.99, -20.8, -13.5, -8.3], "optB88-vdW": [3.32, 3.32, -13.8, -7.6, -3.3], "RPBE": [0.34, 0.34, 13.0, 13.1, 13.1], "log10_prefactor": 21.6}], "O2*": [{"step": "O2* → 2 O*", "values": "as above"}, {"step": "O2* → O2(g)", "rev-vdW-DF2": [2.56, 2.56, -10.3, -5.6, -2.4], "r²SCAN+rVV10": [2.52, 2.52, -9.8, -5.3, -2.1], "optB88-vdW": [2.58, 2.58, -10.4, -5.7, -2.5], "RPBE": [1.97, 1.97, -4.0, -0.4, 2.0], "log10_prefactor": 16.9}], "H2*": [{"step": "H2* → H2(g)", "values": "as above"}, {"step": "H2* → 2 H*", "rev-vdW-DF2": [-1.48, 0.1, 10.3, 10.5, 10.6], "r²SCAN+rVV10": [-1.76, 0.04, 11.0, 11.0, 11.1], "optB88-vdW": [-1.35, 0.12, 10.1, 10.3, 10.5], "RPBE": [-1.31, 0.23, 9.0, 9.4, 9.6], "bonds_at_the_saddle": "H–H 0.77 Å", "log10_prefactor": 11.4}], "acac*": [{"step": "acac* → CH3C(O)CC(CH3)O* + H*", "rev-vdW-DF2": [-0.38, 0.55, 8.3, 9.2, 9.8], "r²SCAN+rVV10": [-0.44, 0.57, 8.1, 9.0, 9.7], "optB88-vdW": [-0.37, 0.57, 8.2, 9.1, 9.7], "RPBE": [-0.48, 0.51, 8.8, 9.6, 10.1], "bonds_at_the_saddle": "C–H 1.49 Å", "log10_prefactor": 14.1}, {"step": "acac* → CH3C(CH)O* + CH3CO*", "values": "as above"}, {"step": "acac* + O* → CH3C(O)CC(CH3)O* + OH*", "rev-vdW-DF2": [-0.09, 1.92, -6.7, -3.3, -0.9], "r²SCAN+rVV10": [-0.12, 2.01, -7.7, -4.1, -1.6], "optB88-vdW": [-0.11, 1.88, -6.3, -3.0, -0.6], "RPBE": [-0.2, 2.28, -10.5, -6.5, -3.6], "bonds_at_the_saddle": "C–H 1.32 Å, H–O 1.40 Å", "log10_prefactor": 13.6}]}, "the_precursor_alone": {"about": "One dose and purge of the precursor on the clean face at 400 °C, in rev-vdW-DF2's simulation.", "gases_given_off_less_taken_up_per_nm2": {"H2(g)": 8.7, "CO(g)": 5.0, "Ir(acac)3(g)": -0.83}, "left_on_each_nm2": {"C2*": 3.7}, "one_of_its_routes": "Ir(acac)3(g) → Ir(s) + 6 CO(g) + 21/2 H2(g) + 9/2 C2*", "steps": [{"step": "Ir(acac)3(g) → Ir(acac)3*", "values": "as above"}, {"step": "Ir(acac)3* → Ir(CH3C(O)CC(CH3)O)(acac)2* + H*", "values": "as above"}, {"step": "Ir(CH3C(O)CC(CH3)O)(acac)2* → Ir(acac)2* + CH3C(O)CC(CH3)O*", "values": "as above"}, {"step": "Ir(acac)2* → Ir(acac)* + acac*", "values": "as above"}, {"step": "Ir(acac)* → Ir(CH3C(O)CC(CH3)O)* + H*", "rev-vdW-DF2": [-0.35, 0.76, 6.5, 7.7, 8.6], "r²SCAN+rVV10": [-0.42, 0.81, 5.9, 7.3, 8.2], "optB88-vdW": [-0.22, 0.8, 6.1, 7.4, 8.3], "RPBE": [-0.04, 0.56, 8.6, 9.5, 10.1], "bonds_at_the_saddle": "C–H 1.51 Å", "log10_prefactor": 14.4}, {"step": "Ir(CH3C(O)CC(CH3)O)* → Ir* + CH3C(O)CC(CH3)O*", "note": "Its lowest proposed path only rose, with no saddle, so the barrier is a lower bound for that path.", "rev-vdW-DF2": [-0.19, 0.52, 6.5, 7.5, 8.3], "r²SCAN+rVV10": [-0.13, 0.63, 5.4, 6.6, 7.5], "optB88-vdW": [-0.3, 0.39, 7.9, 8.7, 9.3], "RPBE": [-0.65, 0.05, 11.5, 11.7, 11.8], "log10_prefactor": 12.2}, {"step": "acac* → CH3C(O)CC(CH3)O* + H*", "values": "as above"}, {"step": "CH3C(O)CC(CH3)O* → CH3C(O)CC(CH2)O* + H*", "times": "3", "values": "as above"}, {"step": "CH3C(O)CC(CH2)O* → CH3C(O)CC(CH)O* + H*", "times": "3", "values": "as above"}, {"step": "CH3C(O)CC(CH)O* → CH2C(O)CC(CH)O* + H*", "times": "3", "values": "as above"}, {"step": "CH2C(O)CC(CH)O* → CH2C(O)CCO* + CH*", "times": "3", "values": "as above"}, {"step": "CH2C(O)CCO* → CHC(O)CCO* + H*", "times": "3", "values": "as above"}, {"step": "CHC(O)CCO* → CHC(C)O* + CO*", "times": "3", "values": "as above"}, {"step": "CHC(C)O* → CCO* + CH*", "times": "3", "values": "as above"}, {"step": "CCO* → CO* + C*", "times": "3", "values": "as above"}, {"step": "CO* → CO(g)", "times": "6", "values": "as above"}, {"step": "CH* → C* + H*", "times": "3/2", "values": "as above"}, {"step": "CH* + C* → CHC*", "times": "9/2", "values": "as above"}, {"step": "CHC* → C2* + H*", "times": "9/2", "values": "as above"}, {"step": "2 H* → H2*, with no saddle by assumption", "times": "21/2", "values": "as above"}, {"step": "H2* → H2(g)", "times": "21/2", "values": "as above"}, {"step": "Ir* → Ir(s)", "values": "as above"}]}, "by_thermodynamics": {"about": "Each reactant's most favourable overall reaction by itself or with the film, whatever its rate, among the calculated solids and this network's gases, by rev-vdW-DF2's free energy at 300 °C.", "Ir(acac)3": {"reaction": "Ir(acac)3(g) → Ir(s) + 27/4 C(s) + 3 CO2(g) + 21/4 CH4(g)", "electronic energy, and free energy at 200, 300 and 400 °C with each gas at 1 bar, in eV": {"rev-vdW-DF2": [-4.68, -9.81, -10.78, -11.72], "r²SCAN+rVV10": [-4.52, -9.65, -10.61, -11.55], "optB88-vdW": [-4.56, -9.69, -10.65, -11.59], "RPBE": [-5.51, -10.64, -11.61, -12.55]}, "agreement": "The functionals agree on the sign at 300 °C, where they differ by up to 1.00 eV, or 9% of its mean size."}, "O2": {"reaction": "Ir(s) + O2(g) → IrO2(s)", "electronic energy, and free energy at 200, 300 and 400 °C with each gas at 1 bar, in eV": {"rev-vdW-DF2": [-2.81, -1.81, -1.61, -1.41], "r²SCAN+rVV10": [-2.98, -1.98, -1.78, -1.58], "optB88-vdW": [-3.06, -2.06, -1.87, -1.67], "RPBE": [-1.8, -0.8, -0.61, -0.41]}, "agreement": "The functionals agree on the sign at 300 °C, where they differ by up to 1.26 eV, or 86% of its mean size."}, "H2": "none"}, "decomposition_in_the_gas": {"method": "Single points in Gaussian bases in our DFT code, on PBE0-D3(BJ) structures, for the single steps that a search with the learned potential OrbMol-v2 found likeliest. Saddles have transition-state theory's rates, and bonds that break without one a ceiling, from rejoining at every collision. The rates are for 10 Pa of the vapour in 100 Pa of N2, and are forward ones alone, so less is lost where the products rejoin. Surfaces, chains and routes of several steps aren't counted, and can be far faster. Against 5 measured rates of silanes' and aluminium alkyls' eliminations at high pressure, the rates were off by a mean factor of 18.1 in ωB97M-V, 19.8 in PBE0-D3(BJ) and 86.0 in r²SCAN-D4. As free-energy barriers, in ωB97M-V, 8 differences between them of over 0.2 eV (0.68 on average) were 29% off, and 100% had the right sign. So ωB97M-V missed our pass mark (tenfold, with differences under 50% off and 85% right in sign). No transition metal's rate was checked, nor the slowing at low pressure. These rates aren't in the simulation.", "Ir(acac)3": {"fastest_at_400_°C": "Ir(acac)3 → Ir(acac)2 + acac", "log10 of a ceiling on the calculated channels' forward rate per second at 200, 300 and 400 °C": {"ωB97M-V": [-12.3, -6.2, -2.0], "PBE0-D3(BJ)": [-11.5, -5.6, -1.4], "r²SCAN-D4": [-12.6, -6.5, -2.2], "ωB97M(2)": [-14.3, -7.9, -3.4]}}, "O2": {"fastest_at_400_°C": "O2 → 2 O", "log10 of a ceiling on the calculated channels' forward rate per second at 200, 300 and 400 °C": {"ωB97M-V": [-48.3, -38.7, -32.0], "PBE0-D3(BJ)": [-49.1, -39.4, -32.5], "r²SCAN-D4": [-51.4, -41.2, -34.1], "ωB97M(2)": [-47.9, -38.4, -31.7], "CCSD(T)": [-45.8, -36.6, -30.2]}}, "H2": {"fastest_at_400_°C": "H2 → 2 H", "log10 of a ceiling on the calculated channels' forward rate per second at 200, 300 and 400 °C": {"ωB97M-V": [-39.8, -31.6, -25.8], "PBE0-D3(BJ)": [-38.0, -30.1, -24.5], "r²SCAN-D4": [-39.4, -31.3, -25.6], "ωB97M(2)": [-39.8, -31.6, -25.8], "CCSD(T)": [-40.2, -31.9, -26.1]}}}}, "simulated_growth": {"about": "Simulated every 25 °C. Growth is the metal's atoms a nm² in the last cycle, and counts from 0.15. It's unlimited, as in chemical vapour deposition, if it's over 30 or if a dose of the precursor by itself still deposits over a quarter as much after 200 to 1,900 s of it, on the shared steps, which lack any traps or routes that this cycle's add. That deposit may then still be changing, by tenfold or more. What one reactant deposits otherwise is named at about that share, and etching is a net loss of the metal. Such rates assume an endless supply of gas. Self-limited growth needn't be saturated, since the cycle may clear the residues that stop a reactant by itself. A window is where growth is self-limited, the metal's share of the deposit is within 9 at.% of the film's, the precursor doesn't go on depositing with its residues, and no foreign solid is named. One is named only if it's favoured at the end of every dose (in unlimited growth, of the precursor's), among the elements and the incomplete set of compounds, nearly all binary, that were calculated. The face also has to hold over one atom a nm² of each of its foreign elements, even if only in whole ligands, so a solid may be favoured within a window too. Of several, the one that gains most for each of its atoms is named, though another may be more stable. All four functionals put every checked deposition from a halide, a carbonyl or RuO4 too far uphill, by about half of its enthalpy's mean size, so a lack of growth, or etching, may be false even where they agree.", "doubt": "In the model all sites are alike, and each fragment and top has the best place that was found, so on this face every site can act as the step's edge, and the terraces have no paths of their own. The precursor's carbon has no sink in the model's main runs, so any that stays shuts the face, and limits the growth by assumption. A lack of deposition by the precursor alone, or a window's upper end, is therefore no sign that it's stable. In the other limit, if its carbon can also become graphite with no barrier, which may be too easy, the precursor alone first goes on depositing at 250 °C in rev-vdW-DF2. Only bare C atoms and chains become graphite, so any other fragments can jam the face, and delay that by over 100 K. IrO2 or IrO3 leaves as fast as its vapour pressure in the model allows at 325 to 650 °C in rev-vdW-DF2; 500 to 650 °C in r²SCAN+rVV10; 325 to 650 °C in optB88-vdW. That rate is an upper bound, and the pressure can be several powers of ten off, so any etching, onset or end of growth there is unsure. Up to 400 °C the film is etched as IrO3 in only some functionals (375 to 400 °C in rev-vdW-DF2; 400 °C in optB88-vdW; 100 to 400 °C in RPBE), so that may be their error. At 100 °C that gas's vapour pressure is about 1e-16 Pa in rev-vdW-DF2, 1e-25 Pa in r²SCAN+rVV10, 1e-17 Pa in optB88-vdW and 1e3 Pa in RPBE.", "rev-vdW-DF2": {"outcomes": {"50 to 75 °C": "no growth of Ir, with solid C favoured", "100 °C": "no growth of Ir", "125 to 350 °C": "self-limited growth", "375 to 650 °C": "etching"}, "°C": [100, 150, 200, 250, 300, 350, 400], "Ir in a cycle": [0.0064, 0.36, 0.87, 0.84, 0.84, 0.43, -5.9], "Ir from the precursor alone, with no sink for its carbon": [0, 0, 0, 0, 0, 0, 0], "Ir from the precursor alone, if its residues can form solids, and its carbon graphite, with no barrier": [0, 0, 0.024, 0.55, 4.5, 26, 120], "C left in broken ligands by its first dose": [14, 14, 12, 8.1, 7.8, 7.7, 7.5], "at_100_°C_where_the_cycles_give_no_growth": {"left_on_each_nm2": {"O2*": 9.3, "H*": 5.5, "CH3C(CH)O*": 3.6, "CH3C(O)O*": 1.7}, "most_limiting_step": "The face is still slowly filling with O, of which the doses remove less than they bring."}}, "r²SCAN+rVV10": {"outcomes": {"50 to 75 °C": "no growth of Ir, with solid C favoured", "100 °C": "no growth of Ir", "125 to 550 °C": "self-limited growth", "575 to 650 °C": "etching"}, "°C": [100, 150, 200, 250, 300, 350, 400], "Ir in a cycle": [0, 0.33, 0.97, 0.95, 1.0, 1.2, 1.2], "Ir from the precursor alone, with no sink for its carbon": [0, 0, 0, 0, 0, 0, 0], "Ir from the precursor alone, if its residues can form solids, and its carbon graphite, with no barrier": [0, 0, 0.011, 0.15, 1.6, 13, 79], "C left in broken ligands by its first dose": [12, 14, 14, 12, 9.7, 11, 11], "at_100_°C_where_the_cycles_give_no_growth": {"left_on_each_nm2": {"O2*": 9.3, "H*": 6.5, "CH3C(CH)O*": 4.1, "CO*": 1.8}, "most_limiting_step": "The face is still slowly filling with C, of which the doses remove less than they bring."}}, "optB88-vdW": {"outcomes": {"50 °C": "no growth of Ir, with solid C favoured", "75 °C": "no growth of Ir", "100 °C": "no growth of Ir, with solid C favoured", "125 to 150 °C": "no growth of Ir", "175 to 375 °C": "self-limited growth", "400 to 650 °C": "etching"}, "°C": [100, 150, 200, 250, 300, 350, 400], "Ir in a cycle": [0, 0.07, 0.77, 0.88, 0.89, 0.71, -1.3], "Ir from the precursor alone, with no sink for its carbon": [0, 0, 0, 0, 0, 0, 0], "Ir from the precursor alone, if its residues can form solids, and its carbon graphite, with no barrier": [0, 0.0056, 0.042, 0.84, 7.5, 50, 230], "earlier_cycles_that_did_grow_where_the_last_doesn't,_if_ten_or_more": {"125 °C": 46, "150 °C": 17}, "C left in broken ligands by its first dose": [14, 14, 12, 8.3, 8.0, 7.7, 7.4], "at_150_°C_where_the_cycles_give_no_growth": {"left_on_each_nm2": {"CH3C(O)O*": 5.5, "H*": 5.2, "CO*": 0.28}}}, "RPBE": {"outcomes": {"50 to 75 °C": "no growth of Ir", "100 to 650 °C": "etching"}, "°C": [100, 150, 200, 250, 300, 350, 400], "Ir in a cycle": [-0.83, -1.9, -7.9, -440, -4600, -12000, -23000], "Ir from the precursor alone, with no sink for its carbon": [0, 0, 0, 0, 0, 0, 0], "Ir from the precursor alone, if its residues can form solids, and its carbon graphite, with no barrier": [0, 0, 0, 0, 0, 0, 0], "C left in broken ligands by its first dose": [0, 0, 0, 0, 0, 0, 0], "at_75_°C_where_the_cycles_give_no_growth": {"left_on_each_nm2": {"O2*": 8.8, "H*": 5.5, "IrO*": 0.13}}}, "rev-vdW-DF2, if every adsorbate crowds every other": {"50 to 75 °C": "no growth of Ir, with solid IrO2 favoured", "100 to 125 °C": "no growth of Ir, with solid C favoured", "150 to 175 °C": "self-limited growth, with solid C favoured", "200 to 350 °C": "self-limited growth", "375 to 650 °C": "etching"}}, "one_simulated_cycle": {"about": "Cycle 3 of rev-vdW-DF2's simulation at 250 °C, on each nm². Only the largest amounts are given.", "doses": [{"dose": "Ir(acac)3", "gases_given_off_less_taken_up": {"H2(g)": 8.3, "CO(g)": 4.5, "Ir(acac)3(g)": -0.84}, "left_after_its_purge": {"C2*": 3.0, "H*": 0.73, "CHC*": 0.71, "CO*": 0.56}}, {"dose": "O2", "gases_given_off_less_taken_up": {"O2(g)": -14, "CO2(g)": 8.1, "H2O(g)": 0.72}, "left_after_its_purge": {"IrO3*": 3.4, "O*": 1.8, "IrO2*": 0.17}}, {"dose": "H2", "gases_given_off_less_taken_up": {"H2(g)": -13, "H2O(g)": 12}, "left_after_its_purge": {"H*": 0.58}}]}, "simulated_window_up_to_400_°C": {"rev-vdW-DF2": "125 to 350 °C", "r²SCAN+rVV10": "125 to 400 °C", "optB88-vdW": "175 to 375 °C", "RPBE": "none", "agreement": "The functionals disagree on whether there is one.", "rev-vdW-DF2, if every adsorbate crowds every other": "200 to 350 °C", "what the precursor's own deposition leaves of each window if its carbon can also become graphite with no barrier": {"rev-vdW-DF2": "125 to 225 °C", "r²SCAN+rVV10": "125 to 250 °C", "optB88-vdW": "175 to 200 °C"}, "caveat": "Within rev-vdW-DF2's window, a long dose of the precursor by itself favours solid C. It might go on decomposing on that solid, which the model can't show, so a real window may end far lower.", "solids_within_a_cycle": "At 250 °C rev-vdW-DF2 favours solid C after Ir(acac)3, by 0.72 eV an atom; and IrO2 after O2, by 0.47 eV an atom. The model keeps such atoms on top, for another dose to remove, so a real film may be less pure, or that solid."}}